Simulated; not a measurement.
{"film": "Ir", "face": "Ir(111)", "precursor": "Ir(cod)Cp", "co_reactants": ["NH3", "H2"], "abbreviations": {"cod": "1,5-cyclooctadiene, C8H12", "CpH": "cyclopentadiene, C5H6", "Cp": "cyclopentadienyl, C5H5"}, "about": "A calculated cycle of thermal atomic layer deposition (ALD), in growth on one face of the film itself, so it says nothing of nucleation on another material. Its values are calculated, and use a measurement only where they say so. The precursor and the process may never have been tried, and volatility wasn't calculated. * marks an adsorbed species, (g) a gas and (s) a solid. Formulas show which atoms are joined, and no multiple bonds.", "caveat": "In rev-vdW-DF2's tests of this slab with Cl, CO and an adatom, a finer k-mesh than the energies' moved an energy of adsorption by up to 0.02 eV (1.0%), a wider cell (where the site was the same) by 0.05 eV (2.3%), and more held layers by 0.06 eV (2.9%), where the percentages are of those energies' mean size.", "series": ["Thermal ALD on Ir(111) with NH3 and then H2, in which the metal's precursor changes", "Thermal ALD on Ir(111) from Ir(cod)Cp, in which the co-reactant changes", "Thermal ALD from Ir(cod)Cp and NH3 and then H2, in which the film or its face changes"], "conditions": "Ir(cod)Cp at 10 Pa for 2 s, then NH3 at 100 Pa for 10 s, then H2 at 100 Pa for 10 s, each followed by 5 s in vacuum.", "method": {"slab": "The slab was cut from the crystal at rev-vdW-DF2's lattice (a = 3.859 Å), and is 11.1 Å thick, with its lowest 67% of atoms held.", "dft": "Plane-wave PAW DFT in our DFT code. Each adsorbed fragment and each step was calculated alone on a slab about 11 to 14 Å wide. Learned potentials proposed poses and paths, and rev-vdW-DF2 gave the structures and the adsorbates' harmonic vibrations. r²SCAN+rVV10, optB88-vdW and RPBE are single points on those. optB88-vdW is close kin to rev-vdW-DF2, so their agreement shows little. RPBE has no dispersion, and can leave a molecule unbound on those structures, which acts as a false barrier to its landing, so its kinetics means little for bulky precursors.", "network": "The steps were listed by rule: the loss of each ligand, the scissions of small fragments, chosen transfers of H and of ligands, and the ways to volatile products. A step outside that list may be faster. A metal complex or silane that any of our cycles doses is taken only in the pose in which it lands, even where a step makes it on the face. Some have a form that is lower by 0.2 to about 2 eV, so such a step can be far too slow. A larger ligand breaks down only by the one or two routes that a rough search with the learned potential PET-MAD found easiest, and takes H in one order. That choice matters: for one Ru precursor, adding other cycles' carbon fragments cut the growth 7 to 600 times, and the precursor's own deposition thousands of times.", "rates": "Harmonic transition-state theory, on the adsorbates' own modes less a saddle's lowest, with those under 50 cm⁻¹ raised to that, and ideal gases with their full entropy. There's no tunnelling, and equivalent paths count once. Diffusion and a molecule's landing in its adsorbed state are assumed to have no barrier. An atom joins or leaves a solid, with no barrier, as a bare adatom. On a flat face a lone one usually lies well above the solid, so the last ligand may leave more easily at a real step or island. A metal atom can also do so with one of the face's O, as at a kink, and in a further run with one halogen. Either can give etching, which may or may not be real. Where DFT's layers of a compound film's own elements, or of Al or Zn, gather into islands, atoms also pass straight between those and the solids, which can speed etching as well as growth, though a step's values are a lone adatom's. Other atoms first have to leave theirs.", "simulation": "Our own mean-field rate equations, with 15 sites a nm² and nothing fitted to measurements, ran from the clean face for up to 100 cycles. Residues can go on building up for thousands, so even a growth that isn't marked as still changing may later fall, or stop. By-products never return, one with a metal, Si or B but no C or H leaves no faster than its vapour pressure in that functional allows (where it isn't also a reactant, and the calculated solids and 100 Pa of O2 can make it up; RPBE's is often many powers of ten above the others', and can give false etching), and the face keeps its structure. In a cycle, residues stay on top and block the face, and a solid that their chemical potentials favour is only noted. The precursor was also run by itself, on the steps that all its cycles on this face share, and once more with its metal's carbides, nitrides, oxides and phosphides free to grow and one atomic layer of the film within reach. Any carbon of its own can also become graphite, with no barrier, in a third such run, and in no other. In those three its own O, and its N except on a nitride, are crowded as its other fragments are. No other solid has a surface of its own, so the model can miss the growth of an oxide that ends a real window. The cycles ended sooner only where they repeated exactly, or were very slow to integrate. Any others are marked as still changing if their deposit varied by over 5% plus 0.005 atoms a nm² in the last 30, unless they swing. A swing's mean can depend on the time steps. Bare foreign adatoms that are under 1e-20 a site name no solid, unless the face also holds islands of them, or bare carbon chains.", "crowding": "A fragment's binding weakens as in DFT's layers of it, or of one with the same two or more atoms other than H, and steeply beyond the densest, which a small cell can make too sharp for a large ligand. Any other, and NH3, is raised by the layer's spreading pressure times its van der Waals footprint, and if it's volatile by at most its binding. Any attraction in DFT's layers is left out, unless single atoms gather into islands. A gas with a calculated vapour pressure counts as volatile above 1e-4 Pa, a sharp switch that can itself start or stop the growth. Only this cycle's own layers lend their curves, so another cycle on this face may crowd the same fragment differently. A molecule that may lie on top of the layer takes almost no room, so one that evaporates slowly can pile up past a layer. A metal complex's saddle is raised as its reactants are, and any other by the mean of its two sides. There are no hydrogen bonds between unlike species, so NH3 and H2O are hindered too much. In 5678 of our rev-vdW-DF2 calculations of a fragment or a saddle in a layer of another, made after this rule was chosen, the mean rise was 0.52 eV, and 0.80 eV by this rule, whose mean error was 0.50 eV (77% of the rises' mean size). 40% of those layers were of O, CO, Cl or F, and 75% on pure metals. A full layer can jam, since a step's products need their whole size in it, which can give a false lack of growth. Growth can be very sensitive to those sizes: making one residue 7% smaller cut one cycle's a hundredfold, and giving fragments that differ only in H their own sizes, in place of one, moved some onsets by over 200 K, in several functionals alike. The model also assumes that H crowds only H, that bare metal atoms crowd only each other, that a co-reactant's own O, N, halogen, Si, B, Al or Zn species crowd only each other (but for O beside a halide or oxide precursor), and that all the rest crowd each other. In DFT's layers those groups do crowd each other. The assumption stands in for a real layer's defects and for reactions on top of it, so the groups' amounts can add up to more than a real face holds. One further run has a single group. Where a layer was calculated in two cells, and its lone fragment binds more strongly in the wider one than in the narrower, that gain is left out, as is any smaller repulsion."}, "checks_against_measurements": ["This model missed our pass mark against published processes (70% of each outcome right, and temperatures within 50 K, better than guessing their median and 75% in order). So did an earlier version, whose cases guided its changes. It ran at its own doses, on flat faces, and is fitted to no case, but wasn't built blind to any. Growth counted, self-limited or not, at any temperature that the paper tried, unless one foreign solid stayed favoured. The figures are rev-vdW-DF2's. Its new cases are too few for a pass. Of 6 processes that grew the metal, it grew it in 3, but all of those are just old cases with one more dose. In 6 that grew an oxide or a nitride, it grew no metal, but nothing else either. For 7 precursors, its temperatures of decomposition were a mean 219 K from the published ones (42% of the absolute temperature; +162 K with its sign), or 120 K (23%; +40 K) if their carbon can become graphite, against 85 K for guessing their median. Many of the published ones are only upper bounds, and one is disputed. On the old cases, which are no test of the changes, it grew the metal in 19 of the 24 that did (RPBE in 4, and rev-vdW-DF2 in 2 if every adsorbate crowds every other), and wrongly in 3 of the 11 that didn't. It was off by 78 K (16%; +58 K) in 18 lowest reported temperatures of growth, against 47 K for guessing, and by 267 K (50%; +255 K) in 8 of decomposition, or 126 K (24%; +37 K) with graphite, against 86 K. Temperatures outside 50 to 650 °C count as those ends, and without graphite 9 of the 15 precursors didn't decompose below 650 °C. Most of the processes that grew the metal burn the ligands of Ru, Rh or Ir, and none confirms the model's growth from a chloride, or of a silicide or an aluminide.", "Against the tabulated enthalpies of 26 whole reactions of 12 precursors (halides, carbonyls and RuO₄), for each molecule of precursor, the mean absolute error was 1.57 eV (47% of the mean size) in rev-vdW-DF2, 1.59 (47%) in r²SCAN+rVV10, 1.94 (57%) in optB88-vdW and 1.76 (52%) in RPBE. Every one was too far uphill in every method, so the methods' spread doesn't show this error. VASP repeated three of them in all but RPBE, and was a further 0.05 to 0.36 eV uphill (2% to 13% of the error). In rev-vdW-DF2, 93 differences between them of over 0.3 eV (5.1 on average) were 15% off, and 95% had the right sign. So rev-vdW-DF2 missed our pass mark (0.5 eV and 15%). For 3 that burn two precursors' ligands, the mean absolute error was 5.53 eV (8.9% of the mean size) in rev-vdW-DF2, 4.46 (7.1%) in r²SCAN+rVV10, 5.67 (9.1%) in optB88-vdW and 4.88 (7.8%) in RPBE. So rev-vdW-DF2 missed our pass mark (the same).", "Against 15 barriers of small molecules on Ru, Rh, Ir and NiAl, derived from measurements (three are those of functionals that match molecular beams, one of them RPBE), the mean absolute error was 0.41 eV (46% of the mean size) in rev-vdW-DF2, 0.50 (55%) in r²SCAN+rVV10, 0.35 (39%) in optB88-vdW and 0.16 (18%) in RPBE. On average rev-vdW-DF2 put the 7 from the gas 0.56 eV (77%) too low, the 5 splittings on the surface 0.29 eV (31%) too low and the 3 recombinations 0.28 eV (22%) too high. In rev-vdW-DF2, 29 differences between them of over 0.2 eV (0.87 on average) were 58% off, and 86% had the right sign. So rev-vdW-DF2 missed our pass mark (0.2 eV and 25%, with differences under 50% off and 85% right in sign). RPBE met it. Trends between faces are barely tested. No measured case had a halogen, a precursor or a large ligand, or was on Mo or a silicide.", "Against 9 binding energies of H, O and small molecules on Ru, Rh and Ir, derived from measurements, the mean absolute error was 0.33 eV (29% of the mean size) in rev-vdW-DF2, 0.49 (43%) in r²SCAN+rVV10, 0.33 (29%) in optB88-vdW and 0.29 (25%) in RPBE. In rev-vdW-DF2, all of them were too strong. RPBE's error is mostly that of NH₃ and two alkanes, which it binds too weakly or not at all. In rev-vdW-DF2, 7 differences between them of over 0.2 eV (0.61 on average) were 25% off, and 100% had the right sign. So rev-vdW-DF2 missed our pass mark (0.2 eV and 25%, with differences under 50% off and 85% right in sign). Trends between faces are barely tested. No measured case had a halogen, a precursor or a large ligand, or was on Mo or a compound."], "this_network": {"fragments": 79, "steps": {"with a saddle": 104, "with no saddle on their lowest proposed path": 1, "with an estimated top": 3}, "layers": 14}, "how_steps_are_given": "Each functional's list is the reaction energy and the barrier (electronic, in eV), and log10 of the rate constant per second at 200, 300 and 400 °C. All are for the bare face, and count from reactants that lie apart, so crowding changes them. A rate is the constant times each reactant's coverage, and a landing's is for one site at its dose's pressure. The bonds and the prefactor are rev-vdW-DF2's, and the prefactor goes with the electronic barrier at 300 °C. The lists of fastest steps rank only scissions, chosen transfers and desorption, and not additions or most other reverse steps, which may be faster.", "cycle": {"simulation": "rev-vdW-DF2's at 375 °C", "outcome": "self-limited growth, with solid C favoured", "its last cycle's balance for each Ir atom, to two figures, without traces but with side reactions, which an endless supply of gas can make huge": "Ir(cod)Cp(g) + 28 NH3(g) → Ir(s) + 1.1 C2H4(g) + 27 H2(g) + 14 N2(g) + 11 CH4(g)", "route": "One closed route along that cycle's net flows, for one unit of Ir. Others run beside it, so its net reaction needn't be the balance. On balance this route takes up no NH3.", "net": {"reaction": "Ir(cod)Cp(g) + 35/2 H2(g) → Ir(s) + 13 CH4(g)", "electronic energy, and free energy at 200, 300 and 400 °C with each gas at 1 bar, in eV": {"rev-vdW-DF2": [-14.33, -9.67, -9.22, -8.72], "r²SCAN+rVV10": [-16.05, -11.38, -10.94, -10.43], "optB88-vdW": [-14.33, -9.66, -9.21, -8.71], "RPBE": [-16.18, -11.52, -11.07, -10.56]}, "agreement": "The functionals agree on the sign at 300 °C, where they differ by up to 1.86 eV, or 18% of its mean size.", "by_other_methods": {"about": "Enthalpy at 298 K, partly from measurement. The gases and the solid's free atoms are in each method, in Gaussians, with rev-vdW-DF2's vibrations. The atoms condense by their elements' measured enthalpies of sublimation (CRC Handbook, 2000), and a compound forms from its elements in rev-vdW-DF2. It has no spin–orbit coupling, whose lowering of a heavy atom would put deposition further downhill. No rate or simulation uses it. Against the tabulated enthalpies of 12 reductions of gaseous halides and oxides by H₂, the mean absolute error was 0.46 eV (20% of the mean size) in ωB97M-V, 0.55 (23%) in ωB97M(2) and 0.35 (15%) in CCSD(T). So ωB97M-V missed our pass mark (0.5 eV and 15%). On the 26 reactions by which the slabs' methods were checked, the mean absolute error was 0.72 eV (21% of the mean size) in ωB97M-V, 0.85 (25%) in ωB97M(2) and 0.32 (9.4%) in CCSD(T). On the 3 that burn ligands, the mean absolute error was 1.68 eV (2.7% of the mean size) in ωB97M-V, 1.68 (2.7%) in ωB97M(2) and 0.32 (2.1%) in CCSD(T) (on the 1 that gave a value). No scored case had Rh or Ir.", "enthalpy_at_25_°C_eV": {"CCSD(T)": -12.25, "ωB97M-V": -12.94, "ωB97M(2)": -12.07}}}, "doses": [{"dose": "Ir(cod)Cp", "sum": "Ir(cod)Cp(g) → Ir(s) + CCHCHCHC* + 2 CCHCHC* + 5 H2(g)", "steps": [{"step": "Ir(cod)Cp(g) → Ir(cod)(Cp)*", "rev-vdW-DF2": [-1.22, 0.0, 3.6, 3.6, 3.5], "r²SCAN+rVV10": [-1.56, 0.0, 3.6, 3.6, 3.5], "optB88-vdW": [-1.28, 0.0, 3.6, 3.6, 3.5], "RPBE": [0.5, 0.5, -6.6, -5.7, -4.9]}, {"step": "Ir(cod)(Cp)* → Ir(cyclo[CCHCHCHCH])(cod)* + H*", "rev-vdW-DF2": [-2.82, 0.0, 12.9, 12.8, 12.8], "r²SCAN+rVV10": [-3.14, 0.0, 13.0, 12.9, 12.9], "optB88-vdW": [-2.65, 0.01, 12.8, 12.8, 12.8], "RPBE": [-1.84, 0.04, 12.5, 12.5, 12.6], "bonds_at_the_saddle": "C–H 1.34 Å", "log10_prefactor": 12.9}, {"step": "Ir(cyclo[CCHCHCHCH])(cod)* → Ir(cod)* + cyclo[CCHCHCHCH]*", "rev-vdW-DF2": [0.53, 0.65, 6.7, 7.9, 8.7], "r²SCAN+rVV10": [0.52, 0.68, 6.4, 7.7, 8.5], "optB88-vdW": [0.52, 0.54, 7.9, 8.8, 9.5], "RPBE": [0.31, 0.46, 8.7, 9.6, 10.1], "bonds_at_the_saddle": "Ir–C 2.81 Å", "log10_prefactor": 13.6}, {"step": "Ir(cod)* → Ir(cyclo[CCH2CH2CHCHCH2CH2CH])* + H*", "rev-vdW-DF2": [-0.17, 0.68, 6.3, 7.3, 8.0], "r²SCAN+rVV10": [-0.32, 0.57, 7.5, 8.2, 8.8], "optB88-vdW": [-0.05, 0.84, 4.6, 5.8, 6.7], "RPBE": [0.31, 1.16, 1.1, 3.0, 4.3], "bonds_at_the_saddle": "C–H 1.44 Å", "log10_prefactor": 13.2}, {"step": "Ir(cyclo[CCH2CH2CHCHCH2CH2CH])* → Ir* + cyclo[CCH2CH2CHCHCH2CH2CH]*", "note": "Its top is the highest of several saddles.", "rev-vdW-DF2": [1.13, 1.83, -5.1, -1.8, 0.5], "r²SCAN+rVV10": [1.2, 1.95, -6.4, -2.9, -0.4], "optB88-vdW": [1.15, 1.72, -4.0, -0.9, 1.3], "RPBE": [1.54, 1.99, -6.8, -3.2, -0.7], "bonds_at_the_saddle": "Ir–C 2.68 Å", "log10_prefactor": 14.2}, {"step": "cyclo[CCH2CH2CHCHCH2CH2CH]* → cyclo[CCH2CH2CHCCH2CH2CH]* + H*", "rev-vdW-DF2": [-0.47, 0.14, 12.6, 12.7, 12.7], "r²SCAN+rVV10": [-0.57, 0.07, 13.0, 13.1, 13.1], "optB88-vdW": [-0.37, 0.25, 11.4, 11.7, 11.8], "RPBE": [-0.28, 0.3, 10.9, 11.2, 11.5], "bonds_at_the_saddle": "C–H 1.40 Å", "log10_prefactor": 13.9}, {"step": "cyclo[CCH2CH2CHCCH2CH2CH]* → cyclo[CCH2CH2CHCCHCH2CH]* + H*", "rev-vdW-DF2": [-0.38, 0.32, 10.5, 11.0, 11.3], "r²SCAN+rVV10": [-0.43, 0.3, 10.7, 11.1, 11.4], "optB88-vdW": [-0.33, 0.41, 9.6, 10.2, 10.7], "RPBE": [-0.3, 0.4, 9.7, 10.3, 10.7], "bonds_at_the_saddle": "C–H 1.51 Å", "log10_prefactor": 13.8}, {"step": "cyclo[CCH2CH2CHCCHCH2CH]* → cyclo[CCCH2CH2CCHCH2CH]* + H*", "rev-vdW-DF2": [-0.29, 0.32, 10.6, 11.1, 11.4], "r²SCAN+rVV10": [-0.42, 0.21, 11.7, 12.0, 12.2], "optB88-vdW": [-0.24, 0.41, 9.7, 10.3, 10.8], "RPBE": [-0.27, 10.2, 10.8, 11.2], "bonds_at_the_saddle": "C–H 1.46 Å", "log10_prefactor": 13.9}, {"step": "cyclo[CCCH2CH2CCHCH2CH]* → cyclo[CCCH2CH2CCCH2CH]* + H*", "rev-vdW-DF2": [-0.07, 0.69, 6.9, 8.0, 8.8], "r²SCAN+rVV10": [-0.18, 0.62, 7.6, 8.6, 9.3], "optB88-vdW": [-0.02, 0.77, 6.0, 7.3, 8.2], "RPBE": [-0.04, 0.74, 6.3, 7.5, 8.4], "bonds_at_the_saddle": "C–H 1.39 Å", "log10_prefactor": 14.0}, {"step": "cyclo[CCCH2CH2CCCH2CH]* → CCH2CH2CCCH2CHC*", "rev-vdW-DF2": [-0.8, 1.03, 2.8, 4.6, 5.9], "r²SCAN+rVV10": [-0.93, 1.01, 2.9, 4.7, 6.0], "optB88-vdW": [-0.78, 1.07, 2.3, 4.3, 5.6], "RPBE": [-0.93, 1.03, 2.8, 4.6, 5.9], "bonds_at_the_saddle": "C–C 1.93 Å", "log10_prefactor": 13.6}, {"step": "CCH2CH2CCCH2CHC* → CCH2CH2CCCHCHC* + H*", "rev-vdW-DF2": [0.07, 1.09, 3.6, 5.4, 6.6], "r²SCAN+rVV10": [0.11, 1.2, 2.4, 4.3, 5.7], "optB88-vdW": [0.02, 1.11, 3.4, 5.1, 6.4], "RPBE": [0.02, 1.12, 3.2, 5.0, 6.3], "bonds_at_the_saddle": "C–H 1.46 Å", "log10_prefactor": 14.9}, {"step": "CCH2CH2CCCHCHC* → CCH2CH2C* + CCHCHC*", "rev-vdW-DF2": [-0.35, 1.54, -2.4, 0.3, 2.3], "r²SCAN+rVV10": [-0.51, 1.61, -3.2, -0.3, 1.7], "optB88-vdW": [-0.17, 1.6, -3.1, -0.3, 1.8], "RPBE": [-0.23, 1.59, -3.0, -0.1, 1.9], "bonds_at_the_saddle": "C–C 1.94 Å", "log10_prefactor": 13.9}, {"step": "cyclo[CCHCHCHCH]* → CHCHCHCHC*", "rev-vdW-DF2": [-0.77, 0.88, 4.1, 5.6, 6.8], "r²SCAN+rVV10": [-0.87, 0.86, 4.3, 5.9, 7.0], "optB88-vdW": [-0.73, 0.92, 3.6, 5.3, 6.5], "RPBE": [-0.75, 0.9, 3.9, 5.5, 6.7], "bonds_at_the_saddle": "C–C 2.00 Å", "log10_prefactor": 13.4}, {"step": "CHCHCHCHC* → CCHCHCHC* + H*", "rev-vdW-DF2": [-0.17, 0.52, 9.1, 9.9, 10.5], "r²SCAN+rVV10": [-0.21, 0.49, 9.4, 10.2, 10.7], "optB88-vdW": [-0.2, 0.55, 8.8, 9.7, 10.3], "RPBE": [-0.25, 0.49, 9.4, 10.1, 10.7], "bonds_at_the_saddle": "C–H 1.32 Å", "log10_prefactor": 14.4}, {"step": "CCH2CH2C* → CCH2CHC* + H*", "rev-vdW-DF2": [0.28, 0.99, 3.7, 5.4, 6.5], "r²SCAN+rVV10": [0.16, 0.93, 4.4, 5.9, 6.9], "optB88-vdW": [0.35, 1.08, 2.8, 4.6, 5.9], "RPBE": [0.43, 1.15, 2.1, 4.0, 5.3], "bonds_at_the_saddle": "C–H 1.63 Å", "log10_prefactor": 14.1}, {"step": "CCH2CHC* → CCHCHC* + H*", "rev-vdW-DF2": [-0.14, 0.8, 5.8, 7.1, 8.0], "r²SCAN+rVV10": [-0.23, 0.75, 6.4, 7.6, 8.4], "optB88-vdW": [-0.08, 0.9, 4.8, 6.2, 7.3], "RPBE": [-0.02, 0.93, 4.5, 6.0, 7.0], "bonds_at_the_saddle": "C–H 1.47 Å", "log10_prefactor": 14.1}, {"step": "2 H* → H2*", "times": "5", "rev-vdW-DF2": [0.96, 1.01, 4.0, 6.0, 7.3], "r²SCAN+rVV10": [1.18, 1.19, 2.2, 4.4, 6.0], "optB88-vdW": [0.88, 0.95, 4.7, 6.5, 7.8], "RPBE": [0.77, 0.93, 4.9, 6.7, 7.9], "bonds_at_the_saddle": "H–H 0.76 Å", "log10_prefactor": 14.9}, {"step": "H2* → H2(g)", "times": "5", "rev-vdW-DF2": [0.05, 0.05, 11.1, 11.0, 11.0], "r²SCAN+rVV10": [0.06, 0.06, 11.0, 10.9, 10.9], "optB88-vdW": [0.06, 0.06, 11.0, 10.9, 10.9], "RPBE": [-0.02, 0.0, 11.8, 11.6, 11.5], "log10_prefactor": 11.4}, {"step": "Ir* → Ir(s)", "reaction_energy_eV": {"rev-vdW-DF2": -1.83, "r²SCAN+rVV10": -1.93, "optB88-vdW": -1.73, "RPBE": -1.72}}]}, {"dose": "H2", "sum": "CCHCHCHC* + 2 CCHCHC* + 45/2 H2(g) → 13 CH4(g)", "steps": [{"step": "H2(g) → H2*", "times": "45/2", "rev-vdW-DF2": [-0.05, 0.0, 5.8, 5.7, 5.7], "r²SCAN+rVV10": [-0.06, 0.0, 5.8, 5.7, 5.7], "optB88-vdW": [-0.06, 0.0, 5.8, 5.7, 5.7], "RPBE": [0.02, 0.02, 5.8, 5.7, 5.7]}, {"step": "H2* → 2 H*", "times": "45/2", "rev-vdW-DF2": [-0.96, 0.06, 10.7, 10.8, 10.9], "r²SCAN+rVV10": [-1.18, 0.0, 11.3, 11.3, 11.3], "optB88-vdW": [-0.88, 0.07, 10.6, 10.7, 10.8], "RPBE": [-0.77, 0.16, 9.6, 9.9, 10.1], "bonds_at_the_saddle": "H–H 0.76 Å", "log10_prefactor": 11.3}, {"step": "CCHCHCHC* + H* → CHCHCHCHC*", "rev-vdW-DF2": [0.17, 0.69, 4.9, 6.2, 7.1], "r²SCAN+rVV10": [0.21, 0.7, 4.9, 6.1, 7.0], "optB88-vdW": [0.2, 0.75, 4.3, 5.7, 6.7], "RPBE": [0.25, 0.75, 4.3, 5.7, 6.7], "bonds_at_the_saddle": "C–H 1.32 Å", "log10_prefactor": 12.3}, {"step": "CHCHCHCHC* → CHCHCHC* + CH*", "rev-vdW-DF2": [-0.05, 1.13, 2.0, 4.0, 5.5], "r²SCAN+rVV10": [-0.13, 1.17, 1.5, 3.6, 5.1], "optB88-vdW": [0.01, 1.12, 2.1, 4.1, 5.5], "RPBE": [-0.06, 1.06, 2.8, 4.7, 6.0], "bonds_at_the_saddle": "C–C 1.88 Å", "log10_prefactor": 14.0}, {"step": "CCHCHC* + H* → CHCHCHC*", "times": "2", "rev-vdW-DF2": [0.28, 0.6, 6.7, 7.8, 8.5], "r²SCAN+rVV10": [0.63, 6.4, 7.5, 8.3], "optB88-vdW": [0.21, 0.64, 6.3, 7.4, 8.2], "RPBE": [0.22, 0.61, 6.5, 7.7, 8.4], "bonds_at_the_saddle": "C–H 1.46 Å", "log10_prefactor": 13.0}, {"step": "CHCHCHC* → CHCHC* + CH*", "times": "3", "rev-vdW-DF2": [-0.22, 0.89, 4.4, 6.0, 7.1], "r²SCAN+rVV10": [-0.3, 0.92, 4.0, 5.7, 6.8], "optB88-vdW": [-0.18, 0.94, 3.8, 5.5, 6.7], "RPBE": [-0.19, 0.93, 3.9, 5.6, 6.7], "bonds_at_the_saddle": "C–C 1.95 Å", "log10_prefactor": 13.7}, {"step": "CHCHC* → CHC* + CH*", "times": "3", "rev-vdW-DF2": [0.0, 1.27, 0.6, 2.9, 4.5], "r²SCAN+rVV10": [-0.08, 1.32, 0.2, 2.5, 4.1], "optB88-vdW": [0.05, 1.3, 0.4, 2.7, 4.3], "RPBE": [0.01, 1.29, 0.5, 2.8, 4.4], "bonds_at_the_saddle": "C–C 2.00 Å", "log10_prefactor": 14.1}, {"step": "CHC* + H* → C2H2*", "times": "3", "rev-vdW-DF2": [-0.56, 0.78, 5.0, 6.4, 7.4], "r²SCAN+rVV10": [-0.46, 0.82, 4.5, 6.0, 7.1], "optB88-vdW": [-0.61, 0.83, 4.4, 5.9, 7.0], "RPBE": [-0.61, 0.81, 4.7, 6.1, 7.1], "bonds_at_the_saddle": "C–H 1.48 Å", "log10_prefactor": 13.2}, {"step": "C2H2* → 2 CH*", "times": "3", "rev-vdW-DF2": [-0.63, 0.63, 6.7, 7.7, 8.5], "r²SCAN+rVV10": [-0.71, 0.61, 6.9, 7.9, 8.7], "optB88-vdW": [-0.56, 0.67, 6.2, 7.4, 8.2], "RPBE": [-0.58, 0.66, 6.4, 7.5, 8.3], "bonds_at_the_saddle": "C–C 2.33 Å", "log10_prefactor": 13.3}, {"step": "CH* + H* → CH2*", "times": "13", "rev-vdW-DF2": [0.74, 0.82, 3.5, 5.1, 6.3], "r²SCAN+rVV10": [0.85, 0.91, 2.5, 4.3, 5.6], "optB88-vdW": [0.67, 0.78, 3.9, 5.5, 6.5], "RPBE": [0.67, 0.77, 4.0, 5.5, 6.6], "bonds_at_the_saddle": "C–H 1.13 Å", "log10_prefactor": 12.3}, {"step": "CH2* + H* → CH3*", "times": "13", "rev-vdW-DF2": [0.09, 0.4, 8.4, 9.2, 9.7], "r²SCAN+rVV10": [0.17, 0.41, 8.4, 9.1, 9.7], "optB88-vdW": [0.0, 0.43, 8.1, 8.9, 9.5], "RPBE": [-0.06, 0.39, 8.6, 9.3, 9.8], "bonds_at_the_saddle": "C–H 1.51 Å", "log10_prefactor": 12.7}, {"step": "CH3* + H* → CH4*", "times": "13", "rev-vdW-DF2": [0.13, 0.71, 5.5, 6.8, 7.7], "r²SCAN+rVV10": [0.25, 0.75, 5.1, 6.5, 7.4], "optB88-vdW": [0.08, 0.77, 4.9, 6.3, 7.3], "RPBE": [-0.22, 0.69, 5.7, 7.0, 7.9], "bonds_at_the_saddle": "C–H 1.51 Å", "log10_prefactor": 13.0}, {"step": "CH4* → CH4(g)", "times": "13", "rev-vdW-DF2": [0.14, 0.14, 11.4, 11.5, 11.5], "r²SCAN+rVV10": [0.19, 0.19, 10.9, 11.0, 11.1], "optB88-vdW": [0.18, 0.18, 11.0, 11.1, 11.2], "RPBE": [-0.09, 0.0, 13.0, 13.1, 13.1], "log10_prefactor": 12.7}]}]}, "competing_reactions": {"fastest_steps_of_each_reactant_and_ligand": {"Ir(cod)(Cp)*": [{"step": "Ir(cod)(Cp)* → Ir(cyclo[CCHCHCHCH])(cod)* + H*", "values": "as above"}, {"step": "Ir(cod)(Cp)* → Ir(cyclo[CCH2CH2CHCHCH2CH2CH])(Cp)* + H*", "rev-vdW-DF2": [-2.67, 9.7, 10.1, 10.4], "r²SCAN+rVV10": [-3.0, 0.2, 11.5, 11.6, 11.6], "optB88-vdW": [-2.5, 0.62, 7.0, 7.9, 8.5], "RPBE": [-1.42, 1.46, -2.0, 0.5, 2.2], "bonds_at_the_saddle": "C–H 1.35 Å", "log10_prefactor": 13.3}, {"step": "Ir(cod)(Cp)* → Ir(cod)Cp(g)", "rev-vdW-DF2": [1.22, 1.22, 4.9, 7.2, 8.8], "r²SCAN+rVV10": [1.56, 1.56, 1.3, 4.2, 6.2], "optB88-vdW": [1.28, 1.28, 4.2, 6.6, 8.3], "RPBE": [-0.5, 0.0, 13.0, 13.1, 13.1], "log10_prefactor": 17.9}], "NH3*": [{"step": "NH3* → NH3(g)", "rev-vdW-DF2": [1.3, 1.3, 2.8, 4.9, 6.5], "r²SCAN+rVV10": [1.48, 1.48, 0.9, 3.4, 5.2], "optB88-vdW": [1.28, 1.28, 3.1, 5.2, 6.7], "RPBE": [0.74, 0.74, 8.8, 9.9, 10.7], "log10_prefactor": 16.4}, {"step": "NH3* + NH* → 2 NH2*", "rev-vdW-DF2": [0.52, 1.02, 2.5, 4.2, 5.4], "r²SCAN+rVV10": [0.5, 1.08, 2.0, 3.7, 5.0], "optB88-vdW": [0.53, 1.02, 2.5, 4.2, 5.4], "RPBE": [0.59, 1.04, 2.4, 4.1, 5.3], "bonds_at_the_saddle": "N–H 1.23 Å, H–N 1.35 Å", "log10_prefactor": 13.2}, {"step": "NH3* + N* → NH2* + NH*", "rev-vdW-DF2": [0.1, 1.17, 1.1, 3.0, 4.4], "r²SCAN+rVV10": [0.11, 1.29, -0.1, 2.0, 3.5], "optB88-vdW": [0.1, 1.14, 1.4, 3.2, 4.6], "RPBE": [0.21, 1.19, 0.9, 2.8, 4.2], "bonds_at_the_saddle": "N–H 1.16 Å, N–H 1.60 Å", "log10_prefactor": 13.3}, {"step": "NH3* → NH2* + H*", "rev-vdW-DF2": [0.3, 1.32, 0.7, 2.7, 4.2], "r²SCAN+rVV10": [0.25, 1.41, -0.3, 2.0, 3.6], "optB88-vdW": [0.33, 1.33, 0.5, 2.6, 4.1], "RPBE": [0.44, 1.38, 0.0, 2.2, 3.8], "bonds_at_the_saddle": "N–H 1.66 Å", "log10_prefactor": 14.3}], "H2*": [{"step": "H2* → H2(g)", "values": "as above"}, {"step": "H2* → 2 H*", "values": "as above"}], "cod*": [{"step": "cod* → cyclo[CCH2CH2CHCHCH2CH2CH]* + H*", "rev-vdW-DF2": [-0.43, 0.13, 12.6, 12.6, 12.6], "r²SCAN+rVV10": [-0.46, 0.09, 13.0, 12.9, 12.9], "optB88-vdW": [-0.35, 0.25, 11.3, 11.5, 11.7], "RPBE": [-0.35, 0.22, 11.5, 11.8, 11.9], "bonds_at_the_saddle": "C–H 1.46 Å", "log10_prefactor": 13.7}, {"step": "cod* → cod(g)", "rev-vdW-DF2": [2.07, 2.07, -2.9, 0.9, 3.6], "r²SCAN+rVV10": [2.54, 2.54, -7.9, -3.2, 0.1], "optB88-vdW": [1.95, 1.95, -1.6, 2.0, 4.5], "RPBE": [-0.05, 0.0, 13.0, 13.1, 13.1], "log10_prefactor": 19.2}], "(Cp)*": [{"step": "(Cp)* → cyclo[CCHCHCHCH]* + H*", "rev-vdW-DF2": [0.6, 1.15, 2.8, 4.7, 6.0], "r²SCAN+rVV10": [0.56, 1.15, 2.8, 4.7, 6.0], "optB88-vdW": [0.66, 1.21, 2.1, 4.1, 5.6], "RPBE": [0.68, 1.21, 2.2, 4.2, 5.6], "bonds_at_the_saddle": "C–H 1.57 Å", "log10_prefactor": 14.8}, {"step": "(Cp)* → CHCHCHCHCH*", "rev-vdW-DF2": [0.11, 1.13, 1.6, 3.7, 5.1], "r²SCAN+rVV10": [0.09, 1.17, 1.3, 3.4, 4.8], "optB88-vdW": [0.15, 1.19, 1.0, 3.2, 4.7], "RPBE": [0.19, 1.21, 0.9, 3.0, 4.5], "bonds_at_the_saddle": "C–C 2.02 Å", "log10_prefactor": 13.6}]}, "the_precursor_alone": {"about": "One dose and purge of the precursor on the clean face at 400 °C, in rev-vdW-DF2's simulation.", "gases_given_off_less_taken_up_per_nm2": {"H2(g)": 7.1, "Ir(cod)Cp(g)": -1.4}, "left_on_each_nm2": {"CCHCHC*": 2.6, "CCHCHCHC*": 1.4, "CCH2CH2CCCHCHC*": 0.14}, "one_of_its_routes": "Ir(cod)Cp(g) → Ir(s) + CCHCHCHC* + 2 CCHCHC* + 5 H2(g)", "steps": [{"step": "Ir(cod)Cp(g) → Ir(cod)(Cp)*", "values": "as above"}, {"step": "Ir(cod)(Cp)* → Ir(cyclo[CCHCHCHCH])(cod)* + H*", "values": "as above"}, {"step": "Ir(cyclo[CCHCHCHCH])(cod)* → Ir(cod)* + cyclo[CCHCHCHCH]*", "values": "as above"}, {"step": "Ir(cod)* → Ir(cyclo[CCH2CH2CHCHCH2CH2CH])* + H*", "values": "as above"}, {"step": "Ir(cyclo[CCH2CH2CHCHCH2CH2CH])* → Ir* + cyclo[CCH2CH2CHCHCH2CH2CH]*", "values": "as above"}, {"step": "cyclo[CCH2CH2CHCHCH2CH2CH]* → cyclo[CCH2CH2CHCCH2CH2CH]* + H*", "values": "as above"}, {"step": "cyclo[CCH2CH2CHCCH2CH2CH]* → cyclo[CCH2CH2CHCCHCH2CH]* + H*", "values": "as above"}, {"step": "cyclo[CCH2CH2CHCCHCH2CH]* → cyclo[CCCH2CH2CCHCH2CH]* + H*", "values": "as above"}, {"step": "cyclo[CCCH2CH2CCHCH2CH]* → cyclo[CCCH2CH2CCCH2CH]* + H*", "values": "as above"}, {"step": "cyclo[CCCH2CH2CCCH2CH]* → CCH2CH2CCCH2CHC*", "values": "as above"}, {"step": "CCH2CH2CCCH2CHC* → CCH2CH2CCCHCHC* + H*", "values": "as above"}, {"step": "CCH2CH2CCCHCHC* → CCH2CH2C* + CCHCHC*", "values": "as above"}, {"step": "cyclo[CCHCHCHCH]* → CHCHCHCHC*", "values": "as above"}, {"step": "CHCHCHCHC* → CCHCHCHC* + H*", "values": "as above"}, {"step": "CCH2CH2C* → CCH2CHC* + H*", "values": "as above"}, {"step": "CCH2CHC* → CCHCHC* + H*", "values": "as above"}, {"step": "2 H* → H2*", "times": "5", "values": "as above"}, {"step": "H2* → H2(g)", "times": "5", "values": "as above"}, {"step": "Ir* → Ir(s)", "values": "as above"}]}, "by_thermodynamics": {"about": "Each reactant's most favourable overall reaction by itself or with the film, whatever its rate, among the calculated solids and this network's gases, by rev-vdW-DF2's free energy at 300 °C.", "Ir(cod)Cp": {"reaction": "Ir(cod)Cp(g) → Ir(s) + 35/4 C(s) + 17/4 CH4(g)", "electronic energy, and free energy at 200, 300 and 400 °C with each gas at 1 bar, in eV": {"rev-vdW-DF2": [-5.72, -8.02, -8.45, -8.87], "r²SCAN+rVV10": [-5.9, -8.21, -8.64, -9.05], "optB88-vdW": [-5.9, -8.2, -8.63, -9.05], "RPBE": [-4.98, -7.28, -7.71, -8.12]}, "agreement": "The functionals agree on the sign at 300 °C, where they differ by up to 0.93 eV, or 11% of its mean size."}, "NH3": {"reaction": "NH3(g) → 3/2 H2(g) + 1/2 N2(g)", "electronic energy, and free energy at 200, 300 and 400 °C with each gas at 1 bar, in eV": {"rev-vdW-DF2": [0.84, -0.01, -0.12, -0.24], "r²SCAN+rVV10": [0.99, 0.14, 0.03, -0.09], "optB88-vdW": [0.77, -0.08, -0.19, -0.31], "RPBE": [0.8, -0.05, -0.16, -0.28]}, "agreement": "The functionals disagree on the sign at 300 °C, where they differ by up to 0.22 eV, or 176% of its mean size."}, "H2": "none"}, "decomposition_in_the_gas": {"method": "Single points in Gaussian bases in our DFT code, on PBE0-D3(BJ) structures, for the single steps that a search with the learned potential OrbMol-v2 found likeliest. Saddles have transition-state theory's rates, and bonds that break without one a ceiling, from rejoining at every collision. The rates are for 10 Pa of the vapour in 100 Pa of N2, and are forward ones alone, so less is lost where the products rejoin. Surfaces, chains and routes of several steps aren't counted, and can be far faster. Against 5 measured rates of silanes' and aluminium alkyls' eliminations at high pressure, the rates were off by a mean factor of 18.1 in ωB97M-V, 19.8 in PBE0-D3(BJ) and 86.0 in r²SCAN-D4. As free-energy barriers, in ωB97M-V, 8 differences between them of over 0.2 eV (0.68 on average) were 29% off, and 100% had the right sign. So ωB97M-V missed our pass mark (tenfold, with differences under 50% off and 85% right in sign). No transition metal's rate was checked, nor the slowing at low pressure. These rates aren't in the simulation.", "Ir(cod)Cp": {"fastest_at_400_°C": "Ir(cod)Cp → Ir(cyclo[CH2CH2CHCHCH2CHCHCH])Cp + H", "doubts": ["A cyclic diene can pass its hydrogens to the metal and on to another ligand, or lose them as H2, in several steps, which the total lacks."], "log10 of a ceiling on the calculated channels' forward rate per second at 200, 300 and 400 °C": {"ωB97M-V": [-25.0, -17.6, -12.3], "PBE0-D3(BJ)": [-23.2, -16.1, -11.0], "r²SCAN-D4": [-22.3, -15.3, -10.4], "ωB97M(2)": [-25.1, -17.7, -12.4]}}, "NH3": {"fastest_at_400_°C": "NH3 → NH2 + H", "log10 of a ceiling on the calculated channels' forward rate per second at 200, 300 and 400 °C": {"ωB97M-V": [-38.2, -29.6, -23.6], "PBE0-D3(BJ)": [-36.8, -28.6, -22.7], "r²SCAN-D4": [-36.3, -28.1, -22.3], "ωB97M(2)": [-38.4, -29.8, -23.8], "CCSD(T)": [-37.9, -29.4, -23.5]}}, "H2": {"fastest_at_400_°C": "H2 → 2 H", "log10 of a ceiling on the calculated channels' forward rate per second at 200, 300 and 400 °C": {"ωB97M-V": [-39.8, -31.6, -25.8], "PBE0-D3(BJ)": [-38.0, -30.1, -24.5], "r²SCAN-D4": [-39.4, -31.3, -25.6], "ωB97M(2)": [-39.8, -31.6, -25.8], "CCSD(T)": [-40.2, -31.9, -26.1]}}}}, "simulated_growth": {"about": "Simulated every 25 °C. Growth is the metal's atoms a nm² in the last cycle, and counts from 0.15. It's unlimited, as in chemical vapour deposition, if it's over 30 or if a dose of the precursor by itself still deposits over a quarter as much after 200 to 1,900 s of it, on the shared steps, which lack any traps or routes that this cycle's add. That deposit may then still be changing, by tenfold or more. What one reactant deposits otherwise is named at about that share, and etching is a net loss of the metal. Such rates assume an endless supply of gas. Self-limited growth needn't be saturated, since the cycle may clear the residues that stop a reactant by itself. A window is where growth is self-limited, the metal's share of the deposit is within 9 at.% of the film's, the precursor doesn't go on depositing with its residues, and no foreign solid is named. One is named only if it's favoured at the end of every dose (in unlimited growth, of the precursor's), among the elements and the incomplete set of compounds, nearly all binary, that were calculated. The face also has to hold over one atom a nm² of each of its foreign elements, even if only in whole ligands, so a solid may be favoured within a window too. Of several, the one that gains most for each of its atoms is named, though another may be more stable. Where the cycles swing, and no solid passes that test in all of them, one that passes it in over half of them is named. All four functionals put every checked deposition from a halide, a carbonyl or RuO4 too far uphill, by about half of its enthalpy's mean size, so a lack of growth, or etching, may be false even where they agree.", "doubt": "The precursor's carbon has no sink in the model's main runs, so any that stays shuts the face, and limits the growth by assumption. A lack of deposition by the precursor alone, or a window's upper end, is therefore no sign that it's stable. In the other limit, if its carbon can also become graphite with no barrier, which may be too easy, the precursor alone first goes on depositing at 450 °C in rev-vdW-DF2. Only bare C atoms and chains become graphite, so any other fragments can jam the face, and delay that by over 100 K.", "rev-vdW-DF2": {"outcomes": {"50 to 225 °C": "no growth of Ir", "250 to 325 °C": "no growth of Ir, with solid C favoured", "350 to 450 °C": "self-limited growth, with solid C favoured", "475 to 650 °C": "self-limited growth"}, "°C": [100, 150, 200, 250, 300, 350, 400], "Ir in a cycle": [0, 0, 0, 0.018, 0.077, 0.23, 0.87], "Ir from the precursor alone, with no sink for its carbon": [0, 0, 0, 0.0053, 0.0059, 0, 0], "Ir from the precursor alone, if its residues can form solids, and its carbon graphite, with no barrier": [0, 0, 0, 0.0053, 0.0059, 0, 0], "where_the_layer_swings_from_cycle_to_cycle_so_that_the_last_ones'_mean_is_given": "450 °C", "C left in broken ligands by its first dose": [8.3, 8.4, 8.6, 11, 17, 19, 19], "at_325_°C_where_the_cycles_give_no_growth": {"left_on_each_nm2": {"CCHCHC*": 3.8, "C*": 0.42}, "most_limiting_step": "CH3* + H* → CH4*, in the dose and purge of H2. Its barrier on the bare face is 0.71 eV. Made ten times faster both ways, it raises the growth a few cycles later from 0.14 to 1.1, the most of 36 tried that pile up no residue. Over the last 20 of 200 more cycles the mean growth is 1.1 with that haste, and 0.14 without."}}, "r²SCAN+rVV10": {"outcomes": {"50 to 300 °C": "no growth of Ir", "325 to 650 °C": "self-limited growth"}, "°C": [100, 150, 200, 250, 300, 350, 400], "Ir in a cycle": [0, 0, 0, 0, 0.13, 1.0, 1.3], "Ir from the precursor alone, with no sink for its carbon": [0, 0, 0, 0, 0.0072, 0, 0], "Ir from the precursor alone, if its residues can form solids, and its carbon graphite, with no barrier": [0, 0, 0, 0, 0.0072, 0, 0], "where_the_layer_swings_from_cycle_to_cycle_so_that_the_last_ones'_mean_is_given": "375 °C", "C left in broken ligands by its first dose": [8.4, 8.5, 8.6, 11, 19, 20, 20], "at_300_°C_where_the_cycles_give_no_growth": {"left_on_each_nm2": {"Ir(cyclo[CCH2CH2CHCHCH2CH2CH])*": 2.0, "C*": 0.29, "CCHCHC*": 0.22}, "most_limiting_step": "Ir(cyclo[CCH2CH2CHCHCH2CH2CH])* → Ir* + cyclo[CCH2CH2CHCHCH2CH2CH]*, in the dose and purge of NH3. Its barrier on the bare face is 1.95 eV. Made ten times faster both ways, it raises the growth a few cycles later from 0.13 to 0.45, the most of 39 tried that pile up no residue. Over the last 20 of 200 more cycles the mean growth is 0.45 with that haste, and 0.13 without. It makes a bare adatom, which real growth may not need."}}, "optB88-vdW": {"outcomes": {"50 to 125 °C": "no growth of Ir", "150 to 275 °C": "no growth of Ir, with solid C favoured", "300 to 475 °C": "self-limited growth, with solid C favoured", "500 to 650 °C": "self-limited growth"}, "°C": [100, 150, 200, 250, 300, 350, 400], "Ir in a cycle": [0, 0, 0, 0.039, 0.34, 0.96, 1.3], "Ir from the precursor alone, with no sink for its carbon": [0, 0, 0, 0.013, 0, 0, 0], "Ir from the precursor alone, if its residues can form solids, and its carbon graphite, with no barrier": [0, 0, 0, 0.013, 0, 0, 0], "C left in broken ligands by its first dose": [8.3, 8.3, 8.4, 9.4, 16, 19, 21], "at_275_°C_where_the_cycles_give_no_growth": {"left_on_each_nm2": {"CCHCHC*": 2.8, "CCH2CH2CCCHCHC*": 0.44, "C*": 0.22, "CCHCHCHC*": 0.17}, "most_limiting_step": "CCH2CH2C* → 2 CH2C*, in the dose and purge of H2. Its barrier on the bare face is 1.48 eV. Made ten times faster both ways, it raises the growth a few cycles later from 0.12 to 0.32, the most of 40 tried that pile up no residue. Over the last 20 of 200 more cycles the mean growth is 0.31 with that haste, and 0.12 without."}}, "RPBE": {"outcomes": {"50 to 650 °C": "no growth of Ir"}, "°C": [100, 150, 200, 250, 300, 350, 400], "Ir in a cycle": [0, 0, 0, 0, 0, 0, 0], "Ir from the precursor alone, with no sink for its carbon": [0, 0, 0, 0, 0, 0, 0], "Ir from the precursor alone, if its residues can form solids, and its carbon graphite, with no barrier": [0, 0, 0, 0, 0, 0, 0], "C left in broken ligands by its first dose": [0, 0, 0, 0, 0, 0, 0], "at_400_°C_where_the_cycles_give_no_growth": {"left_on_each_nm2": {}, "most_limiting_step": "Ir(cod)(Cp)* → Ir(cyclo[CCHCHCHCH])(cod)* + H*, in the dose and purge of Ir(cod)Cp. Its barrier on the bare face is 0.04 eV. Made ten times faster both ways, it raises the growth a few cycles later from 7.1e-05 to 0.00025, the most of 38 tried that pile up no residue. Over the last 20 of 200 more cycles the mean growth is 0.00025 with that haste, and 7.1e-05 without."}}, "rev-vdW-DF2, if every adsorbate crowds every other": {"50 to 75 °C": "no growth of Ir", "100 to 375 °C": "no growth of Ir, with solid C favoured", "400 to 500 °C": "self-limited growth, with solid C favoured", "525 to 650 °C": "self-limited growth"}}, "one_simulated_cycle": {"about": "Cycle 100 of rev-vdW-DF2's simulation at 375 °C, on each nm². Only the largest amounts are given.", "doses": [{"dose": "Ir(cod)Cp", "gases_given_off_less_taken_up": {"H2(g)": 1.6, "Ir(cod)Cp(g)": -0.4}, "left_after_its_purge": {"CCHCHC*": 3.8, "CCHCHCHC*": 0.42, "CCH2CH2CCCHCHC*": 0.1}}, {"dose": "NH3", "gases_given_off_less_taken_up": {"H2(g)": 24, "NH3(g)": -16, "N2(g)": 5.6}, "left_after_its_purge": {"N*": 4.8, "CCHCHC*": 3.8, "CCHCHCHC*": 0.42, "CCH2CH2CCCHCHC*": 0.096}}, {"dose": "H2", "gases_given_off_less_taken_up": {"H2(g)": -15, "NH3(g)": 4.8, "CH4(g)": 4.3, "C2H4(g)": 0.42}, "left_after_its_purge": {"CCHCHC*": 2.9, "C*": 1.3}}]}, "simulated_window_up_to_400_°C": {"rev-vdW-DF2": "none", "r²SCAN+rVV10": "325 to 400 °C", "optB88-vdW": "none", "RPBE": "none", "agreement": "The functionals disagree on whether there is one.", "rev-vdW-DF2, if every adsorbate crowds every other": "none", "what the precursor's own deposition leaves of each window if its carbon can also become graphite with no barrier": {"r²SCAN+rVV10": "325 to 400 °C"}, "self-limited growth, without the window's other conditions": {"rev-vdW-DF2": "350 to 400 °C", "r²SCAN+rVV10": "325 to 400 °C", "optB88-vdW": "300 to 400 °C", "RPBE": "none"}}}